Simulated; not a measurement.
{"formula": "MoCr3B4", "space_group": "Imm2", "property": "Bader charges", "method": {"name": "r²SCAN, with Bader's analysis of the density", "program": "our DFT code", "known_error": "In our tests on over 100 crystals, our DFT code's and VASP's mean charges of an element differed by 0.01 e in the median, and by about 0.3 e at most, in perchlorates, where our DFT code's match a calculation with all the electrons."}, "notes": ["Sites are numbered by element in the order of the structure's list, and are given only where an element's atoms differ by 0.05 e or more.", "A Bader charge is not an oxidation state: in a salt it's usually smaller, and in an alloy it also counts how the atoms share the space.", "Our own script averages the atoms' charges, and gives any maximum of the density on a bond between two like atoms of a non-metal or metalloid to those atoms.", "Electrons between the atoms, as in an electride, count as an atom's unless the density has a maximum there.", "The remaining notes are on the crystal's structure and ground state.", "r²SCAN puts the magnetic metals Cr, Fe and Co too low in energy beside many of their compounds, so one that has been made can seem unstable, most of all where that element is among its competing phases.", "r²SCAN can give a metal moments that are too large, or that the real one lacks, and can choose the wrong order."], "values": {"mean_charges_e": {"Mo": 0.72, "Cr": 0.85, "B": -0.82}, "charges_of_unlike_sites_e": {"Cr1": 0.82, "Cr2": 0.87, "Cr3": 0.87, "B1": -0.82, "B2": -0.83, "B3": -0.78, "B4": -0.85}, "mean_basin_volumes_Å3": {"Mo": 12.2, "Cr": 8.9, "B": 8.1}}, "structure": {"cell": {"a": 2.973, "b": 2.986, "c": 16.004}, "sites": [["Mo", "2a", 0, 0, 0], ["Cr", "2a", 0, 0, 0.3934], ["Cr", "2b", 0, 0.5, 0.2533], ["Cr", "2b", 0, 0.5, 0.6485], ["B", "2a", 0, 0, 0.5488], ["B", "2a", 0, 0, 0.8529], ["B", "2b", 0, 0.5, 0.1126], ["B", "2b", 0, 0.5, 0.7903]], "relaxed_in": "r²SCAN", "starting_structure": "a calculated one from the Open Quantum Materials Database"}, "ground_state": {"method": "r²SCAN", "program": "our DFT code", "energy_above_hull_meV_per_atom": 22, "magnetic_order": "antiferromagnetic"}, "run_times": {"this_property": ["Our DFT code, r²SCAN single point with Bader charges (16 atoms, 672 k-points, spin-polarised): 88 s on 16 vCPUs (AMD EPYC)."]}}